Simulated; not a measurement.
{"formula": "Na2CeTiCl8", "space_group": "P2/m", "property": "Bader charges", "method": {"name": "r²SCAN+U+rVV10 (U = 1.4 eV on Ti), with Bader's analysis of the density", "program": "our DFT code", "known_error": "In our tests on over 100 crystals, our DFT code's and VASP's mean charges of an element differed by 0.01 e in the median, and by about 0.3 e at most, in perchlorates, where our DFT code's match a calculation with all the electrons."}, "notes": ["A Bader charge is not an oxidation state: in a salt it's usually smaller, and in an alloy it also counts how the atoms share the space.", "Our own script averages the atoms' charges, and gives any maximum of the density on a bond between two like atoms of a non-metal or metalloid to those atoms.", "The remaining notes are on the crystal's structure and ground state.", "r²SCAN leaves the 4f electron of trivalent Ce at the Fermi level, which can make an insulator a metal. A partly filled 4f shell has several states in r²SCAN, and a calculation can end in one that is up to 0.1 eV per atom above the lowest.", "Beside the open 4f shell of trivalent Ce, Eu or Yb, the gap in r²SCAN+U+rVV10 usually opens at the 4f levels, and was 4 to 8 times too narrow in our tests on five oxides.", "r²SCAN+U+rVV10 can choose the wrong magnetic order, or give one to a crystal that really has none."], "caution": "The crystal's structure or ground state is in some doubt; see the notes after the results.", "values": {"mean_charges_e": {"Na": 0.89, "Ce": 2.09, "Ti": 1.94, "Cl": -0.73}, "mean_basin_volumes_Å3": {"Na": 9.1, "Ce": 20.4, "Ti": 9.7, "Cl": 32.7}}, "structure": {"cell": {"a": 6.121, "b": 7.997, "c": 6.351, "beta": 91.77}, "sites": [["Na", "2i", 0, 0.2622, 0], ["Ce", "1g", 0.5, 0, 0.5], ["Ti", "1h", 0.5, 0.5, 0.5], ["Cl", "2m", 0.2376, 0, 0.1524], ["Cl", "2n", 0.2715, 0.5, 0.1918], ["Cl", "4o", 0.2694, 0.2766, 0.6519]], "relaxed_in": "r²SCAN+U+rVV10 (U = 1.4 eV on Ti)", "starting_structure": "a calculated one from the Alexandria database"}, "ground_state": {"method": "r²SCAN+U+rVV10", "program": "our DFT code", "energy_above_hull_meV_per_atom": 47, "magnetic_order": "ferromagnetic", "kind_of_order_is_decided_in_this_method": false}, "notes_on_the_results": {"notes": ["The remaining notes are on the crystal's structure and ground state.", "The magnetic order is undecided, since the lowest states are too close to rank with confidence."]}, "run_times": {"this_property": ["Our DFT code, r²SCAN+U+rVV10 single point with Bader charges (12 atoms, 144 k-points, spin-polarised): 68 s on 16 vCPUs (Intel Xeon)."]}}